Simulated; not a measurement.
{"formula": "Ba6Te3SeI2", "space_group": "C2/m", "property": "orbital make-up of the electronic states", "method": {"name": "r²SCAN+rVV10, with Löwdin's projections of the states", "program": "our DFT code", "known_error": "In our tests on 61 crystals, our DFT code and VASP agreed within 0.05 eV on a centre and 1 point on a share nine times in ten, but another choice of orbitals often changes a share by 10 to 60% of itself, and typically moves a centre by 0.1 eV, or by 0.3 for an early metal's d and 0.7 for a metal's p."}, "notes": ["Our DFT code projects the states on free atoms' orbitals, made orthogonal by Löwdin's method, and our own script averages over energy, so counts and shares are approximate.", "A shell's centre is the mean energy of the middle 80% of its filled states, over all its element's atoms, and its marks are the means around their 10% and 90% points. Its count includes its share of the bonds, so a formally empty shell has one too.", "Energies are from the Fermi level, and states are counted down to −17 eV. A shell may have gaps between its marks, so its centre is a mean and needn't be a level. Weight in a distant band can pull a mark far out, and the centre too.", "Densities of states are of both spins, and are converged to about 5%, except beside narrow peaks and in dips. Those at the Fermi level are averaged over about 0.1 eV, so beside a steep edge they take in its tail.", "The rest of the states lies in shells that aren't named, such as most elements' outer s, or in no orbital, as between the atoms. Most metals' empty p shells aren't projected on, so their neighbours' counts and shares take in part of that weight.", "The empty d shell of Ba is projected on for the shares, and not for the counts.", "The d shell of Ba is wide enough to take in part of the neighbours' states, so its weight at the Fermi level can be too high.", "These states are calculated without spin–orbit coupling, which would split Ba 5p, I 5p, Se 4p and Te 5p."], "values": {"filled_shells": {"Ba 5p": {"electrons_per_atom": 6.0, "centre_eV": -15.0, "lower_mark_eV": -15.3, "upper_mark_eV": -14.5}, "Te 5s": {"electrons_per_atom": 1.8, "centre_eV": -11.76, "lower_mark_eV": -13.1, "upper_mark_eV": -11.7}, "Te 5p": {"electrons_per_atom": 5.4, "centre_eV": -3.49, "lower_mark_eV": -4.1, "upper_mark_eV": -3.2}, "Se 4p": {"electrons_per_atom": 5.4, "centre_eV": -3.73, "lower_mark_eV": -4.1, "upper_mark_eV": -3.2}, "I 5p": {"electrons_per_atom": 5.7, "centre_eV": -5.65, "lower_mark_eV": -5.9, "upper_mark_eV": -5.3}}, "states_at_the_fermi_level_per_eV_per_atom": 0.35, "mean_states_per_eV_per_atom_in_ranges_from_the_fermi_level": {"−1.5 to 0 eV": 0.11, "−0.3 to 0 eV": 0.31, "0 to 0.3 eV": 0.45, "0 to 1.5 eV": 0.68}, "shares_at_the_fermi_level_percent": {"Ba 5d": 89, "Te 5p": 3, "I 5p": 1, "Se 4p": 1, "the rest": 6}, "states_at_the_fermi_level_per_eV_per_atom_of_its_element": {"Ba 5d": 0.62, "Te 5s": 0.001, "Te 5p": 0.037, "Se 4p": 0.038, "I 5p": 0.029}}, "structure": {"cell": {"a": 8.52, "b": 14.724, "c": 8.375, "beta": 109.72}, "sites": [["Ba", "4i", 0.2715, 0, 0.7568], ["Ba", "8j", 0.2413, 0.3425, 0.7522], ["Te", "2a", 0, 0, 0], ["Te", "4g", 0, 0.3265, 0], ["Se", "2d", 0, 0.5, 0.5], ["I", "4h", 0, 0.1653, 0.5]], "relaxed_in": "r²SCAN+rVV10", "starting_structure": "a calculated one from the Alexandria database"}, "ground_state": {"method": "r²SCAN+rVV10", "program": "our DFT code", "energy_above_hull_meV_per_atom": 11, "magnetic_order": "none"}, "notes_on_the_results": {"notes": ["Within 1.5 eV of the Fermi level the density of states, per eV and atom and averaged over about 0.1 eV, is highest (1.00) at the upper end of that range. Unaveraged, it is under 0.002, as in a gap or a very light band, from about −2.94 to −0.79 eV."]}, "run_times": {"this_property": ["Our DFT code, r²SCAN+rVV10 single point with density of states, 2 runs (12 atoms, 5×5×5 k-mesh, 900-point k-mesh for the density of states): 1.9 to 2.2 min each on 16 vCPUs (Intel Xeon).", "Of these, the runs added for the analysis of the shells (methods run: r²SCAN+rVV10) used 35 vCPU-minutes.", "Of these, the runs added for the analysis of the Fermi level (methods run: r²SCAN+rVV10) used 31 vCPU-minutes.", "A calculation may also rest on runs that weren't added for it."]}}